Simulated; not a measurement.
{"subject": "A step of wet etching: the In–O bond of In(OH)F(H₂O)–OIn(OH)₂(H₂O), attacked in water by HF, with 3 further water molecules", "context": "The cluster is a free molecule that stands for one site of In₂O₃, with no lattice to hold it. A metal starts with at most four neighbours here, fewer than it has in many solids, and so may react far more easily than its film. Its levels include its uptake of water, which is taken to be fast, so they aren't like for like with a nonmetal's. It can take up only the case's own few waters, which it shares with any second metal, so it may still have too few. The etchant is met in dilute HF. Clusters and etchants are crossed systematically, so this needn't be a workable etch, and one step's rate isn't a film's etch rate.", "cluster_smiles": "[OH][In]([OH])(<-[OH2])[O:2][In:1]([OH])(<-[OH2])[F]", "etchant_smiles": "[FH:3]", "numbered_atoms": "1 is the centre, 2 leaves it, and 3 or an atom like it attacks. Protons on N, O, S and halogens are free to move, so the names are of the starting forms.", "total_charge": 0, "method": {"search": "A learned potential (OrbMol-v2), with a correction for the solvent that we fitted to DFT, searched at random for the complexes, intermediates and saddles, with protons passing directly or by way of the other molecules. It kept only paths on which the named etchant breaks the named bond, though a water may bind the centre too, and which leave the cluster's other bonds whole. So an attack by another of the molecules, on another bond or on a capping group may be faster. It also left out structures with a further bridge to a metal, which can be much lower. Most of that search ran on a quicker network that we taught to copy the potential, which then refined the lowest. A second search tried more of the waters on each metal, and other ways of sharing them and their protons, at the minima and saddles of the likelier paths, and a third did so again at those that then seemed to decide the barrier. DFT converged those that seemed clearly lower, and ωB97M-V chose among them. B3LYP-D4 binds each of a metal's ligands about 10 kJ/mol more weakly than ωB97M-V. That, and its liking for H₃O⁺, were then allowed for in choosing those forms, the paths and the side wells. All structures are closed shells, so no path by way of radicals, or of the solid's own electrons and holes, was searched.", "structures_and_vibrations": "B3LYP-D4 in PySCF, in a C-PCM continuum of water with SMD's radii (but at least 2 Å for metals), then converged the lowest candidates, followed each saddle downhill to both its ends by relaxations in short steps, and gave the vibrations, by differences of its forces. Its basis is def2-SVP on H to F, and def2-TZVP on heavier atoms without the main groups' f functions, with diffuse functions on N, chalcogens and halogens. Every structure, vibration and energy here is from DFT or beyond. ", "energies": "Final energies are single points by PySCF, in the def2-TZVPD basis with density fitting, in SMD's continuum of water at 25 °C, with SMD18's radii for Br and I and at least 2 Å for each metal. Elements past Kr have def2's scalar-relativistic core potentials, and there is no other relativity, no spin–orbit coupling and no counterpoise correction. The second continuum is C-PCM, with 1.2 times the van der Waals radii (1.32 Å for H, and at least 2.4 Å for metals) and no surface tensions. The values in a vacuum are on the same structures. There most ions with two or more negative charges don't bind their last electrons, which only the basis holds in. CCSD(T) is a composite estimate of its basis limit in a vacuum, with ωB97M-V's solvation energy added: Hartree–Fock in quadruple zeta, MP2's correlation extrapolated from triple and quadruple zeta (both by PySCF), and Psi4's DLPNO-CCSD(T) less its local MP2 in triple zeta, with its normal cut-offs, but for a tight one on pairs and looser ones on triples. The bases are jun-cc-pV(n+d)Z for H, B to F and Al to Cl, cc-pwCVnZ for the d block, and aug-cc-pwCVnZ less its highest diffuse shell for the heavier p block, with core potentials from Cu on. The d block's outer cores and the heavier p block's d shells are correlated, and other cores are frozen. On 14 small reactions of ours, the local approximation was 0.014 eV (0.6% of their mean size) from canonical CCSD(T) on average, and at most 0.04 eV (3%), and bound every complex a little too weakly.", "charges_and_bond_orders": "Charges, Wiberg's bond orders (both in intrinsic atomic orbitals) and frontier levels are ωB97M-V's in SMD. Atoms are numbered by their lines in that point's own structure, and angles are in degrees.", "free_energies": "A free energy adds to each method's energy the zero-point and thermal terms of a rigid rotor and harmonic oscillator, with Grimme's free-rotor entropy for soft modes, at 1 mol/L. Each state is the lowest arrangement that was found for it, with no symmetry number or entropy of conformers, so values are for one bond. Changes of conformer and of hydrogen bonds, the moves of protons away from an intermediate's centre or within the reactants' and products' complexes, and a metal's uptake of water are all taken to be fast.", "barriers_and_rates": "The barrier is the largest rise in free energy along the path, from the separate reactants, their complex, or any intermediate that is reached before that rise's top. B3LYP-D4, with estimated thermal terms, judges which minima off the path are so reached. But where such a minimum seemed deep enough to raise the barrier, and its way in lay within about 30 kJ/mol of that top, ωB97M-V at 25 °C settles it for all methods. Every method's barrier is along the path that is lowest by ωB97M-V, which needn't be its own lowest. Rates are Eyring's, with no tunnelling or recrossing. The continuum is that of pure water at 25 °C at every temperature, which is a rough stand-in for a hot or concentrated bath, and its own entropy is counted in the energy. Bringing molecules together costs a gas's entropy here, so a barrier from the separate reactants probably grows too fast with temperature, by roughly 15 kJ/mol in 100 K, and these rates give no reliable activation energy."}, "known_errors": "These calculations missed their check against measurements, in every method. On 31 measured rates of molecules in water, ωB97M-V's barriers are 13 kJ/mol (17%) off on average, which is over a hundredfold in rate. It orders 49 of 53 clearly different pairs of molecules' rates rightly, but its differences are about as far off as the measured ones are large. Against 19 etch rates of Si, Ge and their compounds, each taken as one site's barrier, it's 27 kJ/mol (30%) off, and orders only 16 of 21 clear pairs rightly, so it doesn't predict selectivities. Its 22 activation energies are 30 kJ/mol (51%) too low on average. No molecule tested an oxidation, fluoride's attack on Si, or any bond of Si or Ge but Si–O, and nothing tested HfO₂, ZrO₂, a low-k film or any III–V compound but AlN. For metals, ωB97M-V's barriers are 15 kJ/mol (29%) too low on average for eight exchanges on dissolved Al and Ga. Against nine etch rates of metals' oxides they are 44 (54%) too low, and order only 8 of 14 clear pairs rightly. In our own tests, three new searches in place of the one, with an earlier and less thorough way of following them up, moved 102 barriers by 4 kJ/mol (6%) on average, 13 of them by over 10, and by at most 26. Converging and vibrating the structures again in a triple-zeta basis on every atom moved 21 smaller cases' barriers by 1.2 kJ/mol (1.4%) on average, and by at most 4. The forces leave out the grid's response. Adding it, on a finer grid, moved 34 structures' free energies by 0.3 kJ/mol on average (0.4% of a typical barrier), and by at most 3.", "separate_reactants": {"about": "The zero of every level is the cluster alone at 1 mol/L, and the etchant together with its waters at 1 mol/L, each in the continuum. The cluster's form has OH(In) and OH(In)(In) in place of the named form's O(In)(In) and OH₂(In), since none was found that is clearly lower by ωB97M-V. Its metal has taken up no more water there, so the other levels include any that it then binds.", "cluster": {"centre": "In6", "centre's_charge": 1.7, "centre's_neighbours": [{"atoms": "In6–O5", "group": "OH(In), which leaves", "length_ang": 2.131, "bond_order": 0.41, "charge": -0.91, "hydrogen_bonds_accepted": 0}, {"atoms": "In6–O7", "group": "OH", "length_ang": 2.029, "bond_order": 0.66, "charge": -0.97, "hydrogen_bonds_accepted": 0, "angle_from_the_leaving_atom": 116}, {"atoms": "In6–O8", "group": "OH", "length_ang": 2.073, "bond_order": 0.52, "charge": -0.91, "hydrogen_bonds_accepted": 1, "angle_from_the_leaving_atom": 98}, {"atoms": "In6–F9", "group": "F", "length_ang": 2.057, "bond_order": 0.43, "charge": -0.69, "hydrogen_bonds_accepted": 1, "angle_from_the_leaving_atom": 95}], "highest_filled_eV": -10.816, "lowest_empty_eV": -0.201, "imaginary_modes_counted_as_real_per_cm": ["39i"]}, "etchant_with_its_waters": {"molecules": "HF + 3 H₂O", "highest_filled_eV": -11.694}}, "mechanism": "binding first: the metal takes a new group, beside its waters or in place of one, and the bond breaks afterwards", "lowest_path_found": [{"point": "the reactants' complex", "molecules": "In₂H₁₄O₉F⁺ + F⁻", "free_energy_at_25_C_kJ_per_mol": {"ωB97M-V": -82.0, "PBE0-D3(BJ)": -66.0, "r²SCAN-D4": -90.8, "LC-ωPBE-D3(BJ)": -75.4, "ωB97M-V in C-PCM": -106.9}, "energy_without_thermal_terms_by_ωB97M-V_kJ_per_mol": -156.9, "centre": "In6", "centre's_charge": 1.62, "centre's_neighbours": [{"atoms": "In6–O5", "group": "OH(In), which leaves", "length_ang": 2.174, "bond_order": 0.36, "charge": -0.91, "hydrogen_bonds_accepted": 0}, {"atoms": "In6–O3", "group": "OH", "length_ang": 2.108, "bond_order": 0.48, "charge": -0.93, "hydrogen_bonds_accepted": 1, "angle_from_the_leaving_atom": 89}, {"atoms": "In6–O8", "group": "OH₂", "length_ang": 2.253, "bond_order": 0.3, "charge": -0.77, "hydrogen_bonds_accepted": 0, "angle_from_the_leaving_atom": 92}, {"atoms": "In6–F9", "group": "F", "length_ang": 2.063, "bond_order": 0.45, "charge": -0.72, "hydrogen_bonds_accepted": 0, "angle_from_the_leaving_atom": 169}, {"atoms": "In6–O11", "group": "OH₂", "length_ang": 2.273, "bond_order": 0.28, "charge": -0.75, "hydrogen_bonds_accepted": 0, "angle_from_the_leaving_atom": 82}, {"atoms": "In6–O13", "group": "OH₂", "length_ang": 2.296, "bond_order": 0.25, "charge": -0.71, "hydrogen_bonds_accepted": 0, "angle_from_the_leaving_atom": 86}]}, {"point": "saddle 1", "what": "Between the two ends of its descents, In6–F10 forms.", "unstable_mode_per_cm": "108i", "that_mode_mostly_changes": ["In6–F10"], "free_energy_at_25_C_kJ_per_mol": {"ωB97M-V": -48.3, "PBE0-D3(BJ)": -23.5, "r²SCAN-D4": -56.3, "LC-ωPBE-D3(BJ)": -34.3, "ωB97M-V in C-PCM": -77.3}, "energy_without_thermal_terms_by_ωB97M-V_kJ_per_mol": -121.6, "centre": "In6", "centre's_charge": 1.6, "centre's_neighbours": [{"atoms": "In6–O5", "group": "OH(In), which leaves", "length_ang": 2.157, "bond_order": 0.38, "charge": -0.9, "hydrogen_bonds_accepted": 0}, {"atoms": "In6–O7", "group": "OH", "length_ang": 2.14, "bond_order": 0.44, "charge": -0.93, "hydrogen_bonds_accepted": 1, "angle_from_the_leaving_atom": 86}, {"atoms": "In6–O8", "group": "OH₂", "length_ang": 2.321, "bond_order": 0.26, "charge": -0.76, "hydrogen_bonds_accepted": 0, "angle_from_the_leaving_atom": 101}, {"atoms": "In6–F9", "group": "F", "length_ang": 2.053, "bond_order": 0.46, "charge": -0.71, "hydrogen_bonds_accepted": 0, "angle_from_the_leaving_atom": 168}, {"atoms": "In6–F10", "group": "F", "length_ang": 2.48, "bond_order": 0.18, "charge": -0.69, "hydrogen_bonds_accepted": 2, "angle_from_the_leaving_atom": 79}, {"atoms": "In6–O11", "group": "OH₂", "length_ang": 2.367, "bond_order": 0.23, "charge": -0.74, "hydrogen_bonds_accepted": 0, "angle_from_the_leaving_atom": 84}, {"atoms": "In6–O13", "group": "OH₂", "length_ang": 2.369, "bond_order": 0.22, "charge": -0.72, "hydrogen_bonds_accepted": 0, "angle_from_the_leaving_atom": 90}]}, {"point": "intermediate 1", "what": "an intermediate with the bond whole, and a new group other than water on the metal", "molecules": "In₂H₁₂O₈F₂ + H₂O", "free_energy_at_25_C_kJ_per_mol": {"ωB97M-V": -95.3, "PBE0-D3(BJ)": -78.2, "r²SCAN-D4": -103.0, "LC-ωPBE-D3(BJ)": -88.7, "ωB97M-V in C-PCM": -122.8}, "energy_without_thermal_terms_by_ωB97M-V_kJ_per_mol": -161.4, "centre": "In6", "centre's_charge": 1.62, "centre's_neighbours": [{"atoms": "In6–O5", "group": "OH(In), which leaves", "length_ang": 2.188, "bond_order": 0.35, "charge": -0.91, "hydrogen_bonds_accepted": 0}, {"atoms": "In6–O7", "group": "OH", "length_ang": 2.117, "bond_order": 0.46, "charge": -0.93, "hydrogen_bonds_accepted": 1, "angle_from_the_leaving_atom": 87}, {"atoms": "In6–O8", "group": "OH₂", "length_ang": 2.256, "bond_order": 0.29, "charge": -0.75, "hydrogen_bonds_accepted": 0, "angle_from_the_leaving_atom": 97}, {"atoms": "In6–F9", "group": "F", "length_ang": 2.073, "bond_order": 0.44, "charge": -0.73, "hydrogen_bonds_accepted": 0, "angle_from_the_leaving_atom": 171}, {"atoms": "In6–F10", "group": "F", "length_ang": 2.109, "bond_order": 0.37, "charge": -0.68, "hydrogen_bonds_accepted": 1, "angle_from_the_leaving_atom": 85}, {"atoms": "In6–O11", "group": "OH₂", "length_ang": 2.314, "bond_order": 0.24, "charge": -0.71, "hydrogen_bonds_accepted": 0, "angle_from_the_leaving_atom": 85}], "imaginary_modes_counted_as_real_per_cm": ["35i"]}, {"point": "saddle 2", "what": "Between the two ends of its descents, In6–O5 breaks.", "unstable_mode_per_cm": "102i", "that_mode_mostly_changes": ["O5–In6"], "free_energy_at_25_C_kJ_per_mol": {"ωB97M-V": -50.1, "PBE0-D3(BJ)": -41.0, "r²SCAN-D4": -62.3, "LC-ωPBE-D3(BJ)": -46.9, "ωB97M-V in C-PCM": -74.2}, "energy_without_thermal_terms_by_ωB97M-V_kJ_per_mol": -119.6, "centre": "In6", "centre's_charge": 1.66, "centre's_neighbours": [{"atoms": "In6–O5", "group": "OH(In), which leaves", "length_ang": 3.053, "bond_order": 0.07, "charge": -0.91, "hydrogen_bonds_accepted": 1}, {"atoms": "In6–O7", "group": "OH", "length_ang": 2.086, "bond_order": 0.5, "charge": -0.92, "hydrogen_bonds_accepted": 1, "angle_from_the_leaving_atom": 86}, {"atoms": "In6–O8", "group": "OH₂", "length_ang": 2.201, "bond_order": 0.33, "charge": -0.76, "hydrogen_bonds_accepted": 0, "angle_from_the_leaving_atom": 93}, {"atoms": "In6–F9", "group": "F", "length_ang": 2.043, "bond_order": 0.47, "charge": -0.71, "hydrogen_bonds_accepted": 0, "angle_from_the_leaving_atom": 158}, {"atoms": "In6–F10", "group": "F", "length_ang": 2.074, "bond_order": 0.4, "charge": -0.67, "hydrogen_bonds_accepted": 1, "angle_from_the_leaving_atom": 73}, {"atoms": "In6–O11", "group": "OH₂", "length_ang": 2.237, "bond_order": 0.29, "charge": -0.75, "hydrogen_bonds_accepted": 0, "angle_from_the_leaving_atom": 54}]}, {"point": "the products' complex", "molecules": "InH₈O₄F₂⁺ + InH₆O₅⁻", "free_energy_at_25_C_kJ_per_mol": {"ωB97M-V": -63.9, "PBE0-D3(BJ)": -50.0, "r²SCAN-D4": -74.2, "LC-ωPBE-D3(BJ)": -61.9, "ωB97M-V in C-PCM": -94.7}, "energy_without_thermal_terms_by_ωB97M-V_kJ_per_mol": -116.4, "centre": "In6", "centre's_charge": 1.66, "centre's_neighbours": [{"atoms": "In6–O5", "group": "OH(In), which leaves", "length_ang": 4.082, "bond_order": 0, "charge": -0.92, "hydrogen_bonds_accepted": 1}, {"atoms": "In6–O7", "group": "OH₂", "length_ang": 2.189, "bond_order": 0.34, "charge": -0.78, "hydrogen_bonds_accepted": 0}, {"atoms": "In6–O8", "group": "OH₂", "length_ang": 2.201, "bond_order": 0.33, "charge": -0.76, "hydrogen_bonds_accepted": 0}, {"atoms": "In6–F9", "group": "F", "length_ang": 2.067, "bond_order": 0.43, "charge": -0.73, "hydrogen_bonds_accepted": 0}, {"atoms": "In6–F10", "group": "F", "length_ang": 2.064, "bond_order": 0.44, "charge": -0.73, "hydrogen_bonds_accepted": 0}, {"atoms": "In6–O11", "group": "OH₂", "length_ang": 2.205, "bond_order": 0.32, "charge": -0.77, "hydrogen_bonds_accepted": 0}, {"atoms": "In6–O13", "group": "OH₂", "length_ang": 2.299, "bond_order": 0.25, "charge": -0.71, "hydrogen_bonds_accepted": 0}]}], "barrier": {"at_25_C_kJ_per_mol": {"ωB97M-V": 45.2, "PBE0-D3(BJ)": 42.5, "r²SCAN-D4": 40.7, "LC-ωPBE-D3(BJ)": 41.8, "ωB97M-V in C-PCM": 48.6}, "range_over_the_methods_kJ_per_mol": 7.9, "that_range_as_percent_of_ωB97M-V's_barrier": 17, "by_ωB97M-V_it_runs": "from intermediate 1 to saddle 2", "its_parts_by_ωB97M-V_kJ_per_mol": {"energy_in_a_vacuum": 28.3, "the_continuum": 13.4, "zero_point_energy": -0.4, "thermal_enthalpy": -4.0, "minus_T_times_entropy": 7.8}, "the_same_rise_by_the_structures'_B3LYP-D4_kJ_per_mol": 40.7}, "rates": [{"celsius": 25, "barrier_by_ωB97M-V_kJ_per_mol": 45.2, "log10_of_the_rate_per_second_with_1_mol_per_L_of_etchant": {"ωB97M-V": 4.9, "PBE0-D3(BJ)": 5.3, "r²SCAN-D4": 5.7, "LC-ωPBE-D3(BJ)": 5.5, "ωB97M-V in C-PCM": 4.3}}, {"celsius": 80, "barrier_by_ωB97M-V_kJ_per_mol": 46.5, "log10_of_the_rate_per_second_with_1_mol_per_L_of_etchant": {"ωB97M-V": 6.0, "PBE0-D3(BJ)": 6.6, "r²SCAN-D4": 6.7, "LC-ωPBE-D3(BJ)": 6.5, "ωB97M-V in C-PCM": 5.5}}], "net_reaction": {"about": "That bond's reaction with the neutral reagent, between separate molecules in the continuum with no explicit water, each at 1 mol/L but for water, which is pure. The form of [OH][In]([OH])(<-[OH2])[O][In]([OH])(<-[OH2])[F] that is used has OH(In) and OH(In)(In) in place of the named form's O(In)(In) and OH₂(In), since none was found that is clearly lower by ωB97M-V. Against eight measured equilibria, ωB97M-V's net reactions are 28 kJ/mol (109%) too favourable for the four in which HF replaces a borate's OH, and 6 (47%) off on average for the rest. Against the NBS tables (Wagman et al., J. Phys. Chem. Ref. Data 11, Suppl. 2, 1982), ωB97M-V in SMD hydrates a lone HF 14 kJ/mol (43%) too weakly, and a water 4 kJ/mol (16%) too strongly, which by itself makes the side with HF too high.", "smiles": "F + [OH][In]([OH])(<-[OH2])[O][In]([OH])(<-[OH2])[F] >> [OH][In](<-[OH2])([F])[F] + [OH][In]([OH])([OH])<-[OH2]", "free_energy_at_25_C_kJ_per_mol": {"ωB97M-V": -1.0, "PBE0-D3(BJ)": 4.0, "r²SCAN-D4": 3.9, "LC-ωPBE-D3(BJ)": -2.4, "CCSD(T)": 1.0, "ωB97M-V in C-PCM": 7.0}, "energy_without_thermal_terms_by_ωB97M-V_kJ_per_mol": 25.1}, "other_saddles_or_held_points": {"about": "These are the structures' own B3LYP-D4 energies, with no thermal terms, above the reactants' complex. None is on the paths above.", "list": [{"between": ["intermediate 1", "an intermediate with the bond whole, and a new group other than water on the metal"], "is_a_saddle": true, "energy_kJ_per_mol": 47.3, "changing_bonds_ang": ["O–H 1.22", "O–H 1.41", "O–H 1.08", "O–H 1.20"]}, {"between": ["the products' complex", "an intermediate with the bond whole, and a new group other than water on the metal"], "is_a_saddle": true, "energy_kJ_per_mol": 50.4, "changing_bonds_ang": ["O–In 2.69"]}]}, "starts_in_the_search": 12299, "series": ["M(OH)F(H₂O)–OM(OH)₂(H₂O), in which what changes is the element M", "In(OH)F(H₂O)–OIn(OH)₂(H₂O) with each etchant"], "structures_ang": {"the separate cluster": ["O 1.362 -1.189 -1.980", "In 1.583 -0.942 0.025", "O 3.038 -1.439 1.338", "O -0.219 -1.883 0.859", "O 0.842 1.060 0.247", "In -1.129 1.409 -0.484", "O -1.725 3.348 -0.509", "O -2.070 -0.163 0.486", "F -0.717 0.744 -2.386", "H 0.657 -0.564 -2.248", "H 3.899 -1.431 0.889", "H -0.157 -2.095 1.805", "H -1.025 -1.245 0.742", "H -2.484 3.456 0.086", "H -2.840 -0.479 -0.012", "H 0.984 1.413 1.141"], "the reactants' complex": ["O -2.331 -1.595 2.761", "In -1.302 -0.344 1.512", "O 2.176 0.839 0.977", "O -1.489 1.720 1.297", "O 0.100 -1.134 0.114", "In 1.398 0.285 -0.902", "O 0.543 0.050 2.785", "O -0.223 1.847 -0.983", "F 2.655 1.358 -2.136", "F -1.950 0.393 -2.325", "O 0.363 -0.553 -2.745", "O -2.796 -0.638 -0.170", "O 2.850 -1.474 -1.166", "H -1.903 -1.604 3.631", "H 2.352 1.790 1.018", "H -0.599 -0.240 -2.699", "H -1.047 2.171 2.033", "H 1.253 0.385 2.112", "H -0.942 1.455 -1.551", "H -0.665 1.919 -0.073", "H -0.339 -1.723 -0.518", "H 0.726 -0.210 -3.577", "H 0.906 -0.754 3.189", "H -3.679 -0.280 0.016", "H -2.491 -0.219 -1.044", "H 3.778 -1.238 -1.000", "H 2.657 -2.207 -0.556"], "saddle 1": ["O -2.749 -1.175 2.696", "In -1.438 -0.097 1.563", "O 0.472 -0.453 2.732", "O -1.024 1.936 1.752", "O -0.343 -1.126 0.036", "In 1.148 0.068 -0.965", "O 2.174 0.117 0.912", "O 0.515 2.213 -0.344", "F 2.417 1.012 -2.274", "F -0.919 0.869 -2.078", "O 0.417 -1.109 -2.885", "O -2.693 0.494 -0.267", "O 2.533 -1.845 -1.147", "H -3.600 -1.230 2.235", "H 1.218 -0.235 2.039", "H -0.310 -0.452 -3.000", "H -0.549 2.098 2.581", "H 2.521 1.005 1.080", "H -0.146 2.354 -1.047", "H -0.036 2.174 0.507", "H -0.947 -1.532 -0.606", "H 1.012 -0.994 -3.643", "H 0.599 -1.382 2.982", "H -3.201 1.311 -0.138", "H -2.043 0.678 -1.021", "H 2.915 -2.054 -0.279", "H 2.057 -2.647 -1.420"], "intermediate 1": ["O -0.881 -1.538 3.459", "In -0.509 -0.349 1.833", "O 1.658 0.077 2.273", "O -0.859 1.695 1.609", "O 0.243 -1.102 -0.005", "In 1.167 0.273 -1.435", "O 2.693 0.545 0.007", "O 0.109 2.138 -0.732", "F 2.085 1.312 -2.975", "F -0.504 -0.140 -2.654", "O 2.147 -1.629 -2.316", "O -2.622 -0.775 1.079", "O -2.783 0.138 -1.393", "H -0.067 -1.637 3.976", "H 1.777 0.833 2.869", "H 3.042 -1.478 -2.665", "H -1.811 1.881 1.627", "H 3.086 1.427 -0.072", "H -0.611 2.403 -1.326", "H -0.318 2.009 0.193", "H -0.449 -1.613 -0.453", "H 2.242 -2.340 -1.660", "H 2.132 0.323 1.378", "H -2.715 -0.473 0.123", "H -2.849 -1.718 1.090", "H -3.471 -0.272 -1.938", "H -1.932 0.011 -1.894"], "saddle 2": ["O -0.850 -1.196 3.552", "In -0.476 -0.395 1.697", "O 1.534 0.545 2.155", "O -1.191 1.505 1.172", "O 0.485 -1.502 0.209", "In 1.222 0.765 -1.699", "O 2.189 1.637 -0.069", "O -0.603 1.905 -1.241", "F 2.044 1.670 -3.335", "F -0.002 -0.527 -2.764", "O 2.455 -1.061 -1.311", "O -2.434 -1.255 0.890", "O -2.368 -1.129 -1.757", "H -0.178 -0.888 4.178", "H 1.848 0.987 1.280", "H 3.285 -0.856 -0.849", "H -0.741 2.188 1.692", "H 1.942 2.573 -0.008", "H -1.367 1.639 -1.779", "H -0.879 1.764 -0.237", "H -0.157 -1.994 -0.325", "H 1.801 -1.411 -0.606", "H 2.212 -0.106 2.394", "H -3.215 -0.762 1.186", "H -2.440 -1.212 -0.114", "H -2.643 -1.957 -2.179", "H -1.473 -0.927 -2.132"], "the products' complex": ["O -1.725 -1.415 3.607", "In -1.156 -0.670 1.764", "O 0.977 -0.642 1.940", "O -1.184 1.388 1.323", "O -1.150 -1.864 0.037", "In 1.231 0.895 -1.801", "O 2.079 0.748 0.211", "O -0.759 1.573 -1.150", "F 1.969 2.824 -1.897", "F 0.665 0.855 -3.785", "O 0.638 -1.220 -1.612", "O -3.541 -0.623 1.453", "O 3.251 0.023 -2.468", "H -0.931 -1.535 4.150", "H 1.595 0.135 0.948", "H 1.387 -1.806 -1.424", "H -2.053 1.767 1.522", "H 2.226 1.616 0.618", "H -1.478 1.095 -1.593", "H -0.951 1.508 -0.121", "H -2.025 -1.906 -0.375", "H -0.116 -1.469 -0.929", "H 1.346 -1.538 1.918", "H -4.004 -0.226 2.209", "H -3.805 -0.087 0.687", "H 3.985 0.266 -1.877", "H 3.528 0.307 -3.356"]}, "run_times": ["search by a learned potential (OrbMol-v2) plus a model of solvation (27 atoms): 961 s on 32 vCPUs (AMD EPYC).", "convergence of saddles, with the descents to their ends, by B3LYP-D4 in C-PCM water, in PySCF, 7 runs (27 atoms): 373 to 1,326 s each on 16 vCPUs (AMD EPYC, Intel Xeon).", "relaxation of the lowest candidates by B3LYP-D4 in C-PCM water, in PySCF, 5 runs (27 atoms): 368 to 799 s each on 16 vCPUs (AMD EPYC, Intel Xeon).", "search by a learned potential (OrbMol-v2) plus a model of solvation, 7 runs (11 to 27 atoms): 52 to 1,235 s each on 16 vCPUs (AMD EPYC, Intel Xeon).", "vibrations by B3LYP-D4 in C-PCM water, in PySCF, 8 runs (27 atoms): 536 to 1,128 s each on 32 vCPUs (AMD EPYC, Intel Xeon).", "def2-TZVPD single points in PySCF, in four functionals in SMD water, and in ωB97M-V also in C-PCM and a vacuum, 11 runs (27 atoms): 629 to 1,059 s each on 8 vCPUs (AMD EPYC, Intel Xeon).", "relaxation of the lowest candidates by B3LYP-D4 in C-PCM water, in PySCF, 2 runs (16 atoms): 191 to 359 s each on 8 vCPUs (AMD EPYC).", "vibrations by B3LYP-D4 in C-PCM water, in PySCF, 2 runs (16 atoms): 294 to 314 s each on 16 vCPUs (AMD EPYC).", "def2-TZVPD single points in PySCF, in four functionals in SMD water, and in ωB97M-V also in C-PCM and a vacuum, 7 runs (2 to 16 atoms): 11 to 445 s each on 4 vCPUs (AMD EPYC, Intel Xeon).", "relaxation of the lowest candidates by B3LYP-D4 in C-PCM water, in PySCF, 9 runs (2 to 11 atoms): 12 to 154 s each on 4 vCPUs (AMD EPYC, Intel Xeon).", "vibrations by B3LYP-D4 in C-PCM water, in PySCF, 5 runs (2 to 11 atoms): 7 to 196 s each on 4 vCPUs (AMD EPYC, Intel Xeon).", "search by a learned potential (OrbMol-v2) plus a model of solvation, 3 runs (2 to 10 atoms): 11 to 211 s each on 4 vCPUs (AMD EPYC)."]}